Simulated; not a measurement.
{"material": "perovskite SrTiO₃ with 4 Ba for Sr in 8 formula units, with its cations in a quasi-random order, as a (001) film at +2% biaxial strain", "wanted": "its permittivity, soft modes and gap, as a capacitor's dielectric", "series": ["perovskite SrTiO₃ with 4 Ba for Sr in 8 formula units, with its cations in a quasi-random order, as a (001) film under biaxial strain: the strain changes", "perovskite SrTiO₃ with 4 Ba for Sr in 8 formula units, with its cations in a quasi-random order, as a (hkl) film at +2% biaxial strain: the film's plane changes", "perovskite SrTiO₃ with n times 1 Ba for Sr, with its cations in a quasi-random order, as a (001) film at +2% biaxial strain: the share changes", "perovskite SrTiO₃ with 4 M for Sr in 8 formula units, with its cations in a quasi-random order, as a (001) film at +2% biaxial strain: M changes"], "method": "Plane-wave PAW DFT in VASP 6.6.1 (a patched build, r10), at 0 K and without spin, in a neutral periodic cell, Sr₄Ba₄Ti₈O₂₄. It has a cutoff of 600 eV, mostly the GW potentials, a correction for Pulay stress, and 8 k-points, moved a quarter of a step off Γ. Its cations' order is the one in that cell whose pair correlations are nearest to a random alloy's. The learned potential PET-MAD searched for distortions from 33 shaken starts, and PBEsol relaxed its lowest 3 minima and went on from the lowest. As the cell repeats, its added Ba atoms form an endless network of sites under 4 Å apart. Each functional relaxed the atoms and the lattice itself, and went on downhill wherever a vibration at Γ was unstable, alone or with a strain, whose stiffness was taken from the learned potential. So only distortions with this cell's period were tried. The film is a bulk cell with no surfaces, which can stretch and shear out of its plane. Its strain is counted from the stress-free cell's lattice in the same functional, made cubic at its own volume, and is positive in tension. Force constants are by central differences: along all 117 directions in PBEsol, and along the soft and polar ones (17 in r²SCAN+rVV10 and 16 in the LDA) in the others, with PBEsol's between the rest. Optical permittivities and Born charges are by perturbation theory, which VASP doesn't have for meta-GGAs. So each permittivity that is labelled r²SCAN+rVV10 has that functional's structure and forces, but PBEsol's optical part and Born charges on that structure. For fields of 1 MV/cm, the atoms are relaxed at fixed strain under the field's forces on their zero-field Born charges, with the symmetry that the field leaves. Gaps are on a finer mesh through Γ. A hybrid's is for the r²SCAN+rVV10 structure, as PBEsol's gap there plus the hybrid's change from it on a coarse mesh. The dielectric-dependent hybrid is PBE0 with its share of exact exchange set to 1 over PBEsol's mean optical permittivity there.", "definitions": "Permittivities are relative and at fixed strain, for one domain with classical ions at 0 K, and have no part from moving walls, hopping defects or carriers. a, b and c are the conventional axes of the ideal perovskite structure, as this cell deforms them. Where it shears them, values along a, b and c are along the three perpendicular directions that lie nearest to them. A mean is a third of the trace. A numerical range is for every force constant being 0.1 eV/Å² stiffer or softer, and a permittivity is given as over a value where a direction that carries a dipole is too flat to resolve. The permittivity between two fields is the change in electric displacement over the change in field, each applied to the relaxed cell. An axis's soft mode is the lowest transverse vibration that gives at least a tenth of the ions' permittivity along it, or else the one that gives most. Where several give about a tenth, a slight change in the forces can change which that is. Even with no strain, a film's plane can split equal vibrations, and so their share. A negative frequency is an imaginary one. A polar distortion is one that allows a polarisation which the ions on their ideal sites wouldn't, and may be only a dopant's off-centring. Shifts are from the nearest ideal sites, less the anions' mean shift. Their polarisation has no part from the electrons, and includes that of the atoms that move around a dopant or vacancy, which isn't ferroelectricity. Space groups hold within 0.012 Å, and coordinations are Hoppe's effective ones. A cell's framework is the bonds of the cations on Ti's sites, up to 1.3 times each one's mean length. The cell counts as its phase while it keeps most of the ideal framework's bonds, gains few others, and keeps roughly its shape, so it may be tilted, distorted, or rebuilt around a dopant.", "known_errors": ["Against measurements, where the first method is judged by marks that were set beforehand. In these checks alone, a cell with any polar distortion counts as having a 1/ε of 0, since none of the measured crystals is ferroelectric.", "1/ε of titanates and KTaO₃ at room temperature, in r²SCAN+rVV10, PBEsol and the LDA: 5 values are off by a mean 46%, 61% and 32%, or with signs −43%, −61% and −12% (mark 20%). That misses. Scored again afterwards, with each polar cell's own permittivity: 5 values are off by a mean 36%, 42% and 32%, or with signs −33%, −41% and −12%.", "1/ε of rutile, titanates and BaZrO₃ under 50 K, in r²SCAN+rVV10, PBEsol and the LDA: 6 values are off by a mean 32%, 49% and 31%, or with signs −27%, −49% and −2.7% (mark 20%). That misses.", "1/ε between undoped oxides or their axes, in r²SCAN+rVV10, PBEsol and the LDA: 20 changes are off by 23%, 24% and 26% of their mean size (mark 50%); the sign is right in 20, 20 and 20 of 20 (mark 80%). That passes. Scored again afterwards, with each polar cell's own permittivity: 20 changes are off by 24%, 26% and 26% of their mean size; the sign is right in 20, 19 and 20 of 20.", "1/ε with doping or alloying, in rutile, perovskites and MgO, where Al in rutile has only a sign, in r²SCAN+rVV10, PBEsol and the LDA: 7 changes are off by 132%, 122% and 136% of their mean size (mark 50%); the sign is right in 8, 5 and 7 of 10 (mark 80%). That misses. Scored again afterwards, with each polar cell's own permittivity: 7 changes are off by 62%, 72% and 63% of their mean size; the sign is right in 8, 6 and 7 of 10.", "Whether a crystal, alloy or strained film is ferroelectric when cold, in r²SCAN+rVV10, PBEsol and the LDA: it's right in 17, 15 and 17 of 19 (mark 80%). That passes.", "Anatase's soft mode under strain, with no measurement on strained rutile, in r²SCAN+rVV10, PBEsol and the LDA: 3 changes are off by 113%, 121% and 62% of their mean size (mark 50%); the sign is right in 3, 3 and 3 of 3 (mark 100%). That misses.", "SrTiO₃'s permittivity between ±1 MV/cm at room temperature, from a fit that is probably extrapolated, and which of two directions in rutile a field lowers more, in r²SCAN+rVV10, PBEsol and the LDA: 1 value is off by 39%, 54% and 17%, or with signs 39%, 54% and 17% (mark 30%); the sign is right in 1, 1 and 1 of 1 (mark 100%). That misses.", "Undoped oxides' soft modes at room temperature, in r²SCAN+rVV10, PBEsol and the LDA: 11 values are off by a mean 17%, 27% and 15%, or with signs −14%, −27% and −9% (mark 15%). That misses.", "Lattice constants from rutile to RuO₂, IrO₂ and SnO₂, in r²SCAN+rVV10, PBEsol and the LDA: 6 changes are off by 10%, 17% and 16% of their mean size (mark 20%); the sign is right in 6, 6 and 6 of 6 (mark 100%). That passes.", "Undoped oxides' lattice constants at room temperature, in r²SCAN+rVV10, PBEsol and the LDA: 12 values are off by a mean 0.2%, 0.3% and 1.2%, or with signs −0.2%, −0.3% and −1.2% (mark 0.5%). That passes.", "Undoped oxides' optical permittivity, which for the first method is PBEsol's on its structure, in r²SCAN+rVV10, PBEsol and the LDA: 7 values are off by a mean 15%, 16% and 15%, or with signs 15%, 16% and 15% (mark 10%). That misses.", "Undoped oxides' gaps, mostly optical ones, in HSE06, the dielectric-dependent hybrid, r²SCAN+rVV10, PBEsol and the LDA: 18 values are off by a mean 8%, 6%, 29%, 42% and 40%, or with signs −2.6%, 3.0%, −29%, −42% and −40% (mark 10%); 11 changes are off by 38%, 20%, 38%, 48% and 43% of their mean size (mark 50%); the sign is right in 10, 11, 10, 9 and 10 of 11 (mark 80%). That passes.", "Undoped SrTiO₃ is slightly ferroelectric here in r²SCAN+rVV10 and PBEsol, but not in the LDA, so a change that undoes this can raise its permittivity. The real crystal isn't polar even when cold, because of its ions' quantum motion, which is left out here.", "A ferroelectric cell's permittivity is that of one frozen domain. So a dopant or strain that makes it more polar can lower it here, and yet raise it at room temperature, by bringing the Curie point nearer. No such permittivity has a check against measurements.", "A finer k-mesh moved a soft mode's force constant by up to 0.1 eV/Å² in rutile, anatase and SrTiO₃, which is about 3% of a permittivity of 100, and 30% of one of 1,000. Equivalent axes can differ by as much. Four cases were repeated whole on finer meshes, which moved their gaps by under 1%.", "In the first 63 repeats in Quantum ESPRESSO, with other potentials, PBEsol's 1/ε differed by a median 3%. Soft crystals differed more: KTaO₃'s permittivity was about 330 here and 2,500 there, and BaO's 109 and 75.", "A doped cell is one arrangement, and not an average over them. So the arrangement, and the cell's shape, can decide the sign of a change, and of a trend with the share.", "The learned potential slightly favours polar forms. Of the first 135 cells that were searched again from another seed, two ended lower, by 1 and 4 meV per formula unit. "], "doubts": ["Some of these results are doubtful; see the notes after them."], "static_permittivity_normal_to_the_film": {"r²SCAN+rVV10": 108, "PBEsol": 112, "LDA": 95.2}, "static_permittivity_along_a_b_c": {"r²SCAN+rVV10": [40.5, 40.5, 108], "PBEsol": [44.2, 44.2, 112], "LDA": [53.2, 53.2, 95.2]}, "mean_static_permittivity": {"r²SCAN+rVV10": 63.0, "PBEsol": 66.6, "LDA": 67.2}, "principal_static_permittivities": {"r²SCAN+rVV10": [28.4, 52.5, 108], "PBEsol": [30.4, 57.9, 112], "LDA": [37.0, 69.5, 95.2]}, "optical_permittivity_along_a_b_c": {"PBEsol on the r²SCAN+rVV10 structure": [5.6, 5.6, 6.14], "PBEsol": [5.61, 5.61, 6.14], "LDA": [5.78, 5.78, 6.28]}, "normal to the film": {"static_permittivity's_numerical_range": {"r²SCAN+rVV10": [104, 112], "PBEsol": [107, 116], "LDA": [92.1, 98.7]}, "permittivity_between_fields_of_±1_MV_per_cm": {"r²SCAN+rVV10": 99.1, "PBEsol": 102, "LDA": 88.9}, "polarisation_gained_in_each_field_uC_per_cm2": {"r²SCAN+rVV10": [8.68, 8.68], "PBEsol": [8.93, 8.93], "LDA": [7.78, 7.78]}, "energy_stored_in_each_field_J_per_cm3": {"r²SCAN+rVV10": [4.14, 4.14], "PBEsol": [4.27, 4.27], "LDA": [3.75, 3.75]}}, "soft_mode_along_a_b_c_per_cm": {"r²SCAN+rVV10": [147, 147, 145], "PBEsol": [135, 135, 138], "LDA": [141, 141, 146]}, "its_share_of_the_ions'_permittivity": {"r²SCAN+rVV10": [0.15, 0.15, 0.25], "PBEsol": [0.21, 0.21, 0.41], "LDA": [0.19, 0.19, 0.32]}, "the_cell's_lowest_and_highest_optical_vibration_per_cm": {"PBEsol": [75, 791]}, "gap_eV": {"r²SCAN+rVV10": 2.61, "PBEsol": 2.21, "LDA": 2.11, "HSE06": 3.73, "dielectric-dependent hybrid": 3.78}, "dielectric-dependent_hybrid's_share_of_exact_exchange": 0.173, "space_group": {"r²SCAN+rVV10": "Ama2, with a polar distortion", "PBEsol": "Ama2, with a polar distortion", "LDA": "Ama2, with a polar distortion"}, "a_b_c_A": {"r²SCAN+rVV10": [4.029, 4.029, 3.887], "PBEsol": [4.02, 4.02, 3.876], "LDA": [3.979, 3.979, 3.846]}, "angles_deg": {"r²SCAN+rVV10": [90.0, 90.0, 90.0], "PBEsol": [90.0, 90.0, 90.0], "LDA": [90.0, 90.0, 90.0]}, "volume_per_formula_unit_A3": {"r²SCAN+rVV10": 63.1, "PBEsol": 62.64, "LDA": 60.89}, "mean_polar_shift_of_Ti_along_a_b_c_A": {"r²SCAN+rVV10": [-0.139, -0.139, 0.0], "PBEsol": [-0.14, -0.14, 0.0], "LDA": [-0.121, -0.121, 0.0]}, "polarisation_of_the_ions'_shifts_by_formal_charges_uC_per_cm2": {"r²SCAN+rVV10": 26.9, "PBEsol": 27.9, "LDA": 24.8}, "mean_angle_at_the_anions_that_join_octahedra_deg": {"r²SCAN+rVV10": 171.5, "PBEsol": 171.2, "LDA": 172.2}, "as_a_film": {"normal_along_a_b_c": [0.0, 0.0, 1.0], "mean_stress_in_the_plane_GPa": {"r²SCAN+rVV10": 3.3, "PBEsol": 3.2, "LDA": 4.3}, "energy_over_the_stress-free_cell_meV_per_formula_unit": {"r²SCAN+rVV10": 26.4, "PBEsol": 24.7, "LDA": 34.0}}, "what_explains_them_in_r²SCAN+rVV10": {"by_element": {"Sr": {"mean_bond_A": 2.775, "shortest_bond_A": 2.646, "coordination": 11.5, "largest_shift_A": 0.17, "mean_PBEsol_born_charge_along_a_b_c_e": [2.61, 2.61, 2.56]}, "Ba": {"mean_bond_A": 2.832, "shortest_bond_A": 2.73, "coordination": 11.8, "largest_shift_A": 0.12, "mean_PBEsol_born_charge_along_a_b_c_e": [2.81, 2.81, 2.71]}, "Ti": {"mean_bond_A": 1.94, "shortest_bond_A": 1.848, "coordination": 5.2, "largest_shift_A": 0.23, "mean_PBEsol_born_charge_along_a_b_c_e": [5.83, 5.83, 6.98]}, "O": {"largest_shift_A": 0.09, "mean_PBEsol_born_charge_along_a_b_c_e": [-2.84, -2.84, -3.21]}}, "framework's_bonds": {"ideal": 48, "lost": 0, "new": 0}, "valence_edge": {"over_the_mean_potential_at_the_oxygen_cores_eV": 122.19, "elements'_shares": {"O": 0.99}}, "conduction_edge": {"over_the_mean_potential_at_the_oxygen_cores_eV": 124.8, "elements'_shares": {"Ti": 0.92, "O": 0.07}}}, "changes": {"from": "perovskite SrTiO₃ with 4 Ba for Sr in 8 formula units, with its cations in a quasi-random order, as a (001) film at 0% biaxial strain", "1000 over the static permittivity normal to the film": {"r²SCAN+rVV10": -0.4, "PBEsol": -0.3, "LDA": 6.5, "methods_agree_on_the_sign": "no"}, "1000 over the mean static permittivity": {"r²SCAN+rVV10": 6.7, "PBEsol": 6.2, "LDA": 11.1, "methods_agree_on_the_sign": "yes"}, "the permittivity between fields of ±1 MV/cm normal to the film": {"r²SCAN+rVV10": -173.9, "PBEsol": -180.0, "LDA": -167.1, "methods_agree_on_the_sign": "yes"}, "the gap, in eV": {"r²SCAN+rVV10": 0.1, "PBEsol": 0.09, "LDA": 0.16, "HSE06": 0.11, "dielectric-dependent hybrid": 0.2, "methods_agree_on_the_sign": "yes"}}, "r²SCAN+rVV10_structure": {"cell_A": [[8.058, 0.0, 0.0], [0.0, 8.058, 0.0], [0.0, 0.0, 7.773]], "fractional_positions": {"Sr": "0.9925 0.9918 0.0000; 0.9918 0.9925 0.5000; 0.9917 0.4900 0.5000; 0.4900 0.9917 0.0000", "Ba": "0.9964 0.4962 0.0000; 0.4962 0.9964 0.5000; 0.4954 0.4959 0.0000; 0.4959 0.4954 0.5000", "Ti": "0.2358 0.2358 0.2500; 0.2358 0.2358 0.7500; 0.2352 0.7420 0.2510; 0.2352 0.7420 0.7490; 0.7420 0.2352 0.2490; 0.7420 0.2352 0.7510; 0.7417 0.7417 0.2500; 0.7417 0.7417 0.7500", "O": "0.2520 0.2539 0.0000; 0.0068 0.2492 0.2550; 0.2492 0.0068 0.2450; 0.2539 0.2520 0.5000; 0.0068 0.2492 0.7450; 0.2492 0.0068 0.7550; 0.2528 0.7593 0.0000; 0.0065 0.7591 0.2524; 0.2467 0.5099 0.2543; 0.2523 0.7613 0.5000; 0.0065 0.7591 0.7476; 0.2467 0.5099 0.7457; 0.7613 0.2523 0.0000; 0.5099 0.2467 0.2457; 0.7591 0.0065 0.2476; 0.7593 0.2528 0.5000; 0.5099 0.2467 0.7543; 0.7591 0.0065 0.7524; 0.7602 0.7597 0.0000; 0.5097 0.7568 0.2456; 0.7568 0.5097 0.2544; 0.7597 0.7602 0.5000; 0.5097 0.7568 0.7544; 0.7568 0.5097 0.7456"}}, "notes_on_the_results": {"doubts": ["The dopants have one of several orientations to the film, the same at every strain. In the stress-free cell, PBEsol's permittivity is 93.8 normal to this plane, and 93.8 to 127 over the planes that are equivalent without dopants or distortions.", "In r²SCAN+rVV10, PBEsol and the LDA the cell is polar, so its permittivity may be a frozen ferroelectric's, and far from that at room temperature."]}, "run_times": ["a search with the learned potential PET-MAD, 2 runs (40 atoms): 204 to 214 s each on 16 vCPUs (AMD EPYC).", "PBEsol relaxation in VASP, 7 runs (40 atoms): 250 to 583 s each on 32 vCPUs (AMD EPYC, Intel Xeon).", "PBEsol forces on displaced atoms in VASP, 11 runs (40 atoms): 1,186 to 3,029 s each on 32 vCPUs (AMD EPYC, Intel Xeon).", "r²SCAN+rVV10 relaxation in VASP, 2 runs (40 atoms): 1,699 to 1,795 s each on 32 vCPUs (AMD EPYC).", "PBEsol permittivity and Born charges by perturbation theory in VASP, 3 runs (40 atoms): 1,794 to 9,517 s each on 32 vCPUs (AMD EPYC, Intel Xeon).", "r²SCAN+rVV10 forces on displaced atoms in VASP, 10 runs (40 atoms): 866 to 2,103 s each on 32 vCPUs (AMD EPYC, Intel Xeon).", "r²SCAN+rVV10 relaxation under constant forces in VASP (40 atoms): 1,618 s on 32 vCPUs (AMD EPYC).", "r²SCAN+rVV10 levels on a fine mesh in VASP (40 atoms): 1,011 s on 32 vCPUs (AMD EPYC).", "PBEsol relaxation under constant forces in VASP (40 atoms): 429 s on 32 vCPUs (AMD EPYC).", "PBEsol levels on a fine mesh in VASP, 3 runs (40 atoms): 778 to 799 s each on 32 vCPUs (AMD EPYC).", "LDA relaxation in VASP, 2 runs (40 atoms): 400 to 1,263 s each on 32 vCPUs (AMD EPYC, Intel Xeon).", "LDA forces on displaced atoms in VASP, 3 runs (40 atoms): 360 to 1,954 s each on 32 vCPUs (AMD EPYC).", "LDA permittivity and Born charges by perturbation theory in VASP (40 atoms): 1,738 s on 32 vCPUs (AMD EPYC).", "LDA relaxation under constant forces in VASP (40 atoms): 449 s on 32 vCPUs (AMD EPYC).", "LDA levels on a fine mesh in VASP (40 atoms): 357 s on 32 vCPUs (Intel Xeon).", "HSE06 single point in VASP, 2 runs (40 atoms): 1,146 to 1,216 s each on 32 vCPUs (AMD EPYC).", "dielectric-dependent hybrid single point in VASP (40 atoms): 883 s on 32 vCPUs (Intel Xeon)."]}